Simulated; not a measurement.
{"series": "Ions by the loss of NMe2 from Ti(NMe2)X, in the gas", "what_changes": "the ligand X", "about": "These values are gathered from the members' own records, and the series may have further members that aren't given here. A pair of members is compared in the methods that have both. The methods disagree on it if two put it in opposite orders, each by more than any stated margin, and it's otherwise too close to tell if one is within that margin. Signs are counted likewise. A percentage is null where the mean size is within the margin. Agreement between methods doesn't show that they're right.", "quantities": [{"quantity": "the threshold at 0 K of dissociative attachment, with the electron on what is lost, in eV", "methods_and_checks": ["A threshold is the least energy that an electron has to bring for the parts at rest, with no barrier or resonance calculated, and a negative one means that the step gives out energy. Single points in PySCF, in a triple-zeta basis with diffuse functions (quadruple zeta for CCSD(T)), on ωB97X-D3(BJ) structures, with a shared spin–orbit shift and, unless the value is vertical, zero-point energy. A member may never have been made. Each ion has the lowest form that any start reached. Other isomers weren't searched for, and may lie lower. Thresholds of attachment aren't checked against measurements."], "members": [{"member": "e⁻ + TiCp(NMe2) → TiCp + NMe2⁻ (X = Cp)", "note": "The doublet of TiCp lies too close to its quartet to be sure of its spin.", "ωB97M-V": 3.21, "PBE0-D3(BJ)": 3.17, "r²SCAN-D4": 3.2, "B2GP-PLYP-D3(BJ)": 3.24, "CCSD(T)": 3.33}, {"member": "e⁻ + TiF(NMe2) → TiF + NMe2⁻ (X = F)", "ωB97M-V": 2.98, "PBE0-D3(BJ)": 3.02, "r²SCAN-D4": 3.08, "B2GP-PLYP-D3(BJ)": 3.14, "CCSD(T)": 3.28}, {"member": "e⁻ + TiCl(NMe2) → TiCl + NMe2⁻ (X = Cl)", "ωB97M-V": 3.03, "PBE0-D3(BJ)": 3.07, "r²SCAN-D4": 3.1, "B2GP-PLYP-D3(BJ)": 3.17, "CCSD(T)": 3.32}, {"member": "e⁻ + Ti(NH2)(NMe2) → Ti(NH2) + NMe2⁻ (X = NH2, amido)", "note": "Ti(NH2)(NMe2) keeps 1 imaginary mode, of up to 124i cm⁻¹, which pushing the atoms that way didn't remove.", "ωB97M-V": 3.0, "PBE0-D3(BJ)": 3.04, "r²SCAN-D4": 3.09, "B2GP-PLYP-D3(BJ)": 3.15, "CCSD(T)": 3.3}, {"member": "e⁻ + Ti(NMe2)2 → Ti(NMe2) + NMe2⁻ (X = NMe2, dimethylamido)", "note": "The doublet of Ti(NMe2) lies too close to its quartet to be sure of its spin.", "ωB97M-V": 2.99, "PBE0-D3(BJ)": 3.03, "r²SCAN-D4": 3.08, "B2GP-PLYP-D3(BJ)": 3.16, "CCSD(T)": 3.29}, {"member": "e⁻ + Ti(NMe2)(OH) → Ti(OH) + NMe2⁻ (X = OH, hydroxo)", "note": "The doublet of Ti(OH) lies too close to its quartet to be sure of its spin.", "ωB97M-V": 3.07, "PBE0-D3(BJ)": 3.09, "r²SCAN-D4": 3.13, "B2GP-PLYP-D3(BJ)": 3.24, "CCSD(T)": 3.39}], "agreement": {"margin": 0.05, "all methods": {"on_each_member's_sign": {"agree": 6, "disagree": 0}, "on_each_pair's_order": {"agree": 0, "disagree": 1, "too_close_to_tell": 14}}, "PBE0-D3(BJ) against ωB97M-V": {"on_each_member's_sign": {"agree": 6, "disagree": 0}, "on_each_pair's_order": {"agree": 7, "disagree": 0, "too_close_to_tell": 8}, "mean_difference": 0.0233, "mean_absolute_difference_as_percent_of_the_mean_size": 1.2, "mean_absolute_difference_in_changes_between_members_as_percent_of_their_mean_size": 32.4}, "r²SCAN-D4 against ωB97M-V": {"on_each_member's_sign": {"agree": 6, "disagree": 0}, "on_each_pair's_order": {"agree": 5, "disagree": 0, "too_close_to_tell": 10}, "mean_difference": 0.0667, "mean_absolute_difference_as_percent_of_the_mean_size": 2.3, "mean_absolute_difference_in_changes_between_members_as_percent_of_their_mean_size": 46.5}, "B2GP-PLYP-D3(BJ) against ωB97M-V": {"on_each_member's_sign": {"agree": 6, "disagree": 0}, "on_each_pair's_order": {"agree": 7, "disagree": 0, "too_close_to_tell": 8}, "mean_difference": 0.137, "mean_absolute_difference_as_percent_of_the_mean_size": 4.5, "mean_absolute_difference_in_changes_between_members_as_percent_of_their_mean_size": 56.3}, "CCSD(T) against ωB97M-V": {"on_each_member's_sign": {"agree": 6, "disagree": 0}, "on_each_pair's_order": {"agree": 3, "disagree": 1, "too_close_to_tell": 11}, "mean_difference": 0.272, "mean_absolute_difference_as_percent_of_the_mean_size": 8.9, "mean_absolute_difference_in_changes_between_members_as_percent_of_their_mean_size": 72.5}}}, {"quantity": "the threshold at 0 K of dissociative ionisation, in eV", "methods_and_checks": ["A threshold is the least energy that an electron has to bring for the parts at rest, with no barrier or resonance calculated, and a negative one means that the step gives out energy. Single points in PySCF, in a triple-zeta basis with diffuse functions (quadruple zeta for CCSD(T)), on ωB97X-D3(BJ) structures, with a shared spin–orbit shift and, unless the value is vertical, zero-point energy. A member may never have been made. Each ion has the lowest form that any start reached. Other isomers weren't searched for, and may lie lower. The check that follows covers only the members that are marked as within it. On 16 measured thresholds of dissociative ionisation (of halomethanes, three hydrides and three carbonyls), ωB97M-V is off by a mean of 0.25 eV (2.1%), which passes the limit of 3% that was set beforehand, as do its trends."], "members": [{"member": "e⁻ + TiCp(NMe2) → TiCp⁺ + NMe2 + 2 e⁻ (X = Cp)", "ωB97M-V": 9.08, "PBE0-D3(BJ)": 9.07, "r²SCAN-D4": 9.13, "B2GP-PLYP-D3(BJ)": 9.22, "CCSD(T)": 9.42}, {"member": "e⁻ + TiF(NMe2) → TiF⁺ + NMe2 + 2 e⁻ (X = F)", "note": "ωB97M-V is 0.45 eV from CCSD(T) for this value, so the main value is unsure.", "ωB97M-V": 10.27, "PBE0-D3(BJ)": 10.42, "r²SCAN-D4": 10.62, "B2GP-PLYP-D3(BJ)": 10.49, "CCSD(T)": 10.72}, {"member": "e⁻ + TiCl(NMe2) → TiCl⁺ + NMe2 + 2 e⁻ (X = Cl)", "note": "ωB97M-V is 0.42 eV from CCSD(T) for this value, so the main value is unsure.", "ωB97M-V": 10.41, "PBE0-D3(BJ)": 10.53, "r²SCAN-D4": 10.68, "B2GP-PLYP-D3(BJ)": 10.6, "CCSD(T)": 10.83}, {"member": "e⁻ + Ti(NH2)(NMe2) → Ti(NH2)⁺ + NMe2 + 2 e⁻ (X = NH2, amido)", "note": "ωB97M-V is 0.47 eV from CCSD(T) for this value, so the main value is unsure. Ti(NH2)(NMe2) keeps 1 imaginary mode, of up to 124i cm⁻¹, which pushing the atoms that way didn't remove.", "ωB97M-V": 9.62, "PBE0-D3(BJ)": 9.73, "r²SCAN-D4": 9.89, "B2GP-PLYP-D3(BJ)": 9.83, "CCSD(T)": 10.1}, {"member": "e⁻ + Ti(NMe2)2 → Ti(NMe2)⁺ + NMe2 + 2 e⁻ (X = NMe2, dimethylamido)", "note": "ωB97M-V is 0.45 eV from CCSD(T) for this value, so the main value is unsure. In B2GP-PLYP-D3(BJ), Ti(NMe2)⁺ slid away from the electronic state that it started in.", "ωB97M-V": 9.26, "PBE0-D3(BJ)": 9.32, "r²SCAN-D4": 9.34, "B2GP-PLYP-D3(BJ)": 9.51, "CCSD(T)": 9.72}, {"member": "e⁻ + Ti(NMe2)(OH) → Ti(OH)⁺ + NMe2 + 2 e⁻ (X = OH, hydroxo)", "note": "ωB97M-V is 0.49 eV from CCSD(T) for this value, so the main value is unsure. In PBE0-D3(BJ) and r²SCAN-D4, Ti(OH)⁺ slid away from the electronic state that it started in.", "ωB97M-V": 9.88, "PBE0-D3(BJ)": 9.93, "r²SCAN-D4": 9.96, "B2GP-PLYP-D3(BJ)": 10.13, "CCSD(T)": 10.37}], "agreement": {"margin": 0.05, "all methods": {"on_each_member's_sign": {"agree": 6, "disagree": 0}, "on_each_pair's_order": {"agree": 15, "disagree": 0}}, "PBE0-D3(BJ) against ωB97M-V": {"on_each_member's_sign": {"agree": 6, "disagree": 0}, "on_each_pair's_order": {"agree": 15, "disagree": 0}, "mean_difference": 0.08, "mean_absolute_difference_as_percent_of_the_mean_size": 0.9, "mean_absolute_difference_in_changes_between_members_as_percent_of_their_mean_size": 10.7}, "r²SCAN-D4 against ωB97M-V": {"on_each_member's_sign": {"agree": 6, "disagree": 0}, "on_each_pair's_order": {"agree": 15, "disagree": 0}, "mean_difference": 0.183, "mean_absolute_difference_as_percent_of_the_mean_size": 1.9, "mean_absolute_difference_in_changes_between_members_as_percent_of_their_mean_size": 22.7}, "B2GP-PLYP-D3(BJ) against ωB97M-V": {"on_each_member's_sign": {"agree": 6, "disagree": 0}, "on_each_pair's_order": {"agree": 15, "disagree": 0}, "mean_difference": 0.21, "mean_absolute_difference_as_percent_of_the_mean_size": 2.2, "mean_absolute_difference_in_changes_between_members_as_percent_of_their_mean_size": 7.4}, "CCSD(T) against ωB97M-V": {"on_each_member's_sign": {"agree": 6, "disagree": 0}, "on_each_pair's_order": {"agree": 15, "disagree": 0}, "mean_difference": 0.44, "mean_absolute_difference_as_percent_of_the_mean_size": 4.5, "mean_absolute_difference_in_changes_between_members_as_percent_of_their_mean_size": 9.5}}}, {"quantity": "the threshold at 0 K of dissociative attachment, with the electron on what remains, in eV", "methods_and_checks": ["A threshold is the least energy that an electron has to bring for the parts at rest, with no barrier or resonance calculated, and a negative one means that the step gives out energy. Single points in PySCF, in a triple-zeta basis with diffuse functions (quadruple zeta for CCSD(T)), on ωB97X-D3(BJ) structures, with a shared spin–orbit shift and, unless the value is vertical, zero-point energy. A member may never have been made. Each ion has the lowest form that any start reached. Other isomers weren't searched for, and may lie lower. Thresholds of attachment aren't checked against measurements."], "members": [{"member": "e⁻ + TiCp(NMe2) → TiCp⁻ + NMe2 (X = Cp)", "note": "The methods disagree on the spin of TiCp⁻: the quintet is lower in PBE0-D3(BJ) and r²SCAN-D4, by up to 0.15 eV. The relaxed TiCp⁻ is taken as the triplet in every method. In r²SCAN-D4, TiCp⁻ slid away from the electronic state that it started in.", "ωB97M-V": 3.13, "PBE0-D3(BJ)": 3.24, "r²SCAN-D4": 3.21, "B2GP-PLYP-D3(BJ)": 3.26, "CCSD(T)": 3.25}, {"member": "e⁻ + TiF(NMe2) → TiF⁻ + NMe2 (X = F)", "ωB97M-V": 2.48, "PBE0-D3(BJ)": 2.62, "r²SCAN-D4": 2.76, "B2GP-PLYP-D3(BJ)": 2.69, "CCSD(T)": 2.71}, {"member": "e⁻ + TiCl(NMe2) → TiCl⁻ + NMe2 (X = Cl)", "ωB97M-V": 2.33, "PBE0-D3(BJ)": 2.49, "r²SCAN-D4": 2.62, "B2GP-PLYP-D3(BJ)": 2.5, "CCSD(T)": 2.54}, {"member": "e⁻ + Ti(NH2)(NMe2) → Ti(NH2)⁻ + NMe2 (X = NH2, amido)", "note": "Ti(NH2)(NMe2) keeps 1 imaginary mode, of up to 124i cm⁻¹, which pushing the atoms that way didn't remove.", "ωB97M-V": 2.74, "PBE0-D3(BJ)": 2.88, "r²SCAN-D4": 3.01, "B2GP-PLYP-D3(BJ)": 2.94, "CCSD(T)": 2.95}, {"member": "e⁻ + Ti(NMe2)2 → Ti(NMe2)⁻ + NMe2 (X = NMe2, dimethylamido)", "ωB97M-V": 2.69, "PBE0-D3(BJ)": 2.86, "r²SCAN-D4": 3.0, "B2GP-PLYP-D3(BJ)": 2.93, "CCSD(T)": 2.94}, {"member": "e⁻ + Ti(NMe2)(OH) → Ti(OH)⁻ + NMe2 (X = OH, hydroxo)", "ωB97M-V": 2.74, "PBE0-D3(BJ)": 2.85, "r²SCAN-D4": 2.95, "B2GP-PLYP-D3(BJ)": 2.96, "CCSD(T)": 2.98}], "agreement": {"margin": 0.05, "all methods": {"on_each_member's_sign": {"agree": 6, "disagree": 0}, "on_each_pair's_order": {"agree": 12, "disagree": 0, "too_close_to_tell": 3}}, "PBE0-D3(BJ) against ωB97M-V": {"on_each_member's_sign": {"agree": 6, "disagree": 0}, "on_each_pair's_order": {"agree": 12, "disagree": 0, "too_close_to_tell": 3}, "mean_difference": 0.138, "mean_absolute_difference_as_percent_of_the_mean_size": 5.2, "mean_absolute_difference_in_changes_between_members_as_percent_of_their_mean_size": 9.3}, "r²SCAN-D4 against ωB97M-V": {"on_each_member's_sign": {"agree": 6, "disagree": 0}, "on_each_pair's_order": {"agree": 12, "disagree": 0, "too_close_to_tell": 3}, "mean_difference": 0.24, "mean_absolute_difference_as_percent_of_the_mean_size": 8.9, "mean_absolute_difference_in_changes_between_members_as_percent_of_their_mean_size": 29.0}, "B2GP-PLYP-D3(BJ) against ωB97M-V": {"on_each_member's_sign": {"agree": 6, "disagree": 0}, "on_each_pair's_order": {"agree": 12, "disagree": 0, "too_close_to_tell": 3}, "mean_difference": 0.195, "mean_absolute_difference_as_percent_of_the_mean_size": 7.3, "mean_absolute_difference_in_changes_between_members_as_percent_of_their_mean_size": 14.7}, "CCSD(T) against ωB97M-V": {"on_each_member's_sign": {"agree": 6, "disagree": 0}, "on_each_pair's_order": {"agree": 12, "disagree": 0, "too_close_to_tell": 3}, "mean_difference": 0.21, "mean_absolute_difference_as_percent_of_the_mean_size": 7.8, "mean_absolute_difference_in_changes_between_members_as_percent_of_their_mean_size": 15.7}}}]}